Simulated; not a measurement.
{"molecule": "AlBr3(OMe2)", "what": "The cross section and rate for the ionisation of tribromo(dimethyl ether)aluminium by electrons, with its polarisability, in the gas", "formula": "C2H6AlBr3O", "ligands": {"OMe2": "dimethyl ether"}, "about": "Each species is calculated as one molecule in vacuum, in its lowest form found. Molecules are chosen to fill series, and some have never been made.", "series": ["The ions of MBr3(OMe2), in the gas", "The ions of Al(OMe2)X3, in the gas", "The ions of AlBr3L (L neutral), in the gas"], "method": {"structure": "The lowest form found of the neutral, a singlet, from starts that the learned potential OrbMol-v2 proposed. It was relaxed in ωB97X-D3(BJ), in PySCF.", "cross_section": "The binary-encounter-Bethe (BEB) model of Kim and Rudd (Phys. Rev. A 50, 3954), a formula with no fitted constant, on the binding and kinetic energies of Hartree–Fock orbitals from PySCF 2.15.1. Those are in def2-TZVP. The level with the largest share (94%) of the orbital that ωB97X-D3(BJ)'s ion lacks is moved to ωB97M-V's vertical ionisation energy, as is any that lies above that, and the others keep Hartree–Fock's energies, which are often too deep. The rates depend strongly on those levels, so they're rougher than the peak. It's the total over all the ions that a collision gives, but leaves out excitation followed by autoionisation. Orbitals of like energies are listed together. Atoms beyond Ne have that basis uncontracted, and SBKJC core potentials, after Huo and Kim (Chem. Phys. Lett. 319, 576). Ionisation from those cores is left out.", "on_G₀W₀'s_levels": "The same sum, on ωB97X-D3(BJ)'s orbitals in that basis, with their binding energies from PySCF's G₀W₀ (density-fitted, by analytic continuation), and with no level moved. Each estimates a band of the photoelectron spectrum, without spin–orbit coupling, though beyond about 20 eV a real band often breaks up into satellites. Levels that DFT puts deeper than 40 eV only keep DFT's energies, and are marked so. A level's make-up is Löwdin's, in the free atoms' orbitals.", "dipole_and_polarisability": "ωB97M-V without its VV10 term, in PySCF, with all electrons in x2c-TZVPPall and diffuse functions. The polarisability is the electronic part alone, from the dipole in small static fields."}, "checks_against_measurements": ["On 13 measured peak cross sections of main-group molecules (etchants, CO2 and halides of Si, Ga, Ge and Sn), BEB on Hartree–Fock's levels is off by a mean of 1.54 Å² (20.6%), and it misses the limits that were set beforehand (20% in values, 50% in their differences, and 85% of those with the right sign). Its mean signed error is -9.8%, and its largest is 3.71 Å². Its differences between related molecules are 38% off, and 10 of the 11 that are clearly not zero have the right sign. On those 13, BEB on G₀W₀'s levels is off by 22.7%, and misses the limits too. On 7 more (alcohols, oxides of nitrogen and C2H2), which are too few to judge, the two are off by 12.5% and 20.6%, or 16.1% and 19.5% with a rough value for SiMe4.", "The rates, and the cross sections away from the peak, aren't checked.", "On 240 measured photoelectron bands up to 20 eV, of 50 small closed-shell molecules with no metal (matched in order), G₀W₀ is off by a mean of 0.24 eV (1.6%) and at most 1.0 eV, which passes the limit of 3% that was set beforehand. On 58 measured first bands of closed shells, many with heavy atoms, G₀W₀ is off by a mean of 0.15 eV (1.3%) and at most 0.5 eV, which passes the limit of 3% that was set beforehand. Radicals' aren't checked.", "On 16 measured polarisabilities (of hydrides, halides, three metallocenes and OsO4), ωB97M-V is off by a mean of 0.31 Å³ (3.6%), which passes the limit of 6% that was set beforehand, as do its trends. It had no case like this one, so this counts as unchecked."], "vertical_ionisation_energy_eV": {"ωB97M-V": 10.02, "PBE0-D3(BJ)": 9.54, "r²SCAN-D4": 9.32, "B2GP-PLYP-D3(BJ)": 9.84, "CCSD(T)": 10.11}, "Hartree–Fock_orbitals_[binding_eV,kinetic_eV,electrons]": [[10.6, 18.8, 2, "moved to the ionisation energy"], [11.0, 18.4, 4], [11.4, 17.7, 4], [11.6, 17.7, 2], [12.7, 18.2, 4], [14.2, 32.5, 2], [14.7, 35.1, 2], [16.2, 33.8, 4], [16.8, 28.4, 2], [19.4, 44.0, 2], [20.0, 39.2, 2], [20.7, 39.3, 2], [25.9, 42.0, 2], [27.4, 14.8, 2], [27.6, 12.8, 4], [28.2, 39.2, 2], [40.1, 68.7, 2], [308.4, 436.0, 4], [562.5, 794.4, 2]], "BEB_cross_section_Å²": {"12 eV": 0.851, "15 eV": 3.84, "20 eV": 8.76, "30 eV": 15.3, "50 eV": 20.2, "70 eV": 20.9, "100 eV": 19.9, "200 eV": 15.2, "500 eV": 8.72, "1000 eV": 5.23}, "its_peak": {"eV": 67, "Å²": 20.9}, "BEB_rate_coefficient_for_Maxwellian_electrons_m³_per_s": {"kT = 2 eV": {"value": 5.6e-16, "with_the_methods'_highest_and_lowest_ionisation_energies": [5.5e-16, 6.4e-16]}, "kT = 3 eV": {"value": 4.8e-15, "with_the_methods'_highest_and_lowest_ionisation_energies": [4.7e-15, 5.2e-15]}, "kT = 5 eV": {"value": 3.1e-14, "with_the_methods'_highest_and_lowest_ionisation_energies": [3.1e-14, 3.3e-14]}, "kT = 10 eV": {"value": 1.6e-13, "with_the_methods'_highest_and_lowest_ionisation_energies": [1.6e-13, 1.6e-13]}}, "on_G₀W₀'s_levels": {"G₀W₀_levels_[binding_eV,kinetic_eV,electrons,make-up]": [[10.1, 19.0, 2, "100% Br 4p"], [10.5, 18.7, 4, "98% Br 4p"], [10.8, 18.0, 4, "98% Br 4p"], [11.0, 18.2, 2, "88% Br 4p"], [12.0, 24.4, 2, "74% Br 4p"], [12.1, 17.4, 2, "84% Br 4p"], [13.1, 44.3, 2, "44% O 2p"], [13.7, 25.9, 2, "54% Br 4p"], [15.3, 32.7, 4, "45% C 2p, 30% H 1s"], [15.9, 28.9, 2, "60% C 2p, 36% H 1s"], [18.1, 44.9, 2, "38% C 2p, 37% O 2p"], [18.2, 36.4, 2, "42% C 2p, 35% O 2p"], [18.9, 38.2, 2, "41% O 2p, 31% C 2p"], [23.3, 43.4, 2, "35% C 2s, 33% H 1s"], [23.5, 17.2, 2, "77% Br 4s"], [23.6, 13.0, 4, "85% Br 4s"], [25.1, 38.9, 2, "40% C 2s, 24% H 1s"], [34.4, 68.9, 2, "63% O 2s"], [282.3, 435.6, 4, "99% C 1s", "DFT's"], [526.0, 793.8, 2, "100% O 1s", "DFT's"]], "BEB_cross_section_Å²": {"12 eV": 1.28, "15 eV": 4.75, "20 eV": 10.2, "30 eV": 17.4, "50 eV": 22.5, "70 eV": 23.1, "100 eV": 21.8, "200 eV": 16.6, "500 eV": 9.45, "1000 eV": 5.65}, "its_peak": {"eV": 65, "Å²": 23.1}, "BEB_rate_coefficient_for_Maxwellian_electrons_m³_per_s": {"kT = 2 eV": 7.2e-16, "kT = 3 eV": 5.9e-15, "kT = 5 eV": 3.7e-14, "kT = 10 eV": 1.8e-13}, "agreement": "Its first level, at 10.13 eV, is within 1% of ωB97M-V's vertical ionisation energy without its spin–orbit shift. Its peak is 11% above that on Hartree–Fock's levels, and its rate at kT = 3 eV is 23% above theirs."}, "in_ωB97M-V": {"dipole_moment_D": 6.31, "mean_polarisability_Å³": 17.4}, "atoms_in_ωB97X-D3(BJ)_Å": "Al 0.000 0.000 0.000; Br -0.155 -2.044 -0.974; Br -1.871 1.265 -0.099; Br 1.103 0.057 1.972; C 0.704 1.168 -2.541; O 1.201 0.859 -1.218; C 2.571 0.393 -1.241; H 0.699 0.253 -3.151; H -0.314 1.554 -2.420; H 1.356 1.935 -2.982; H 2.627 -0.546 -1.811; H 2.872 0.229 -0.200; H 3.192 1.174 -1.702", "run_times": ["ωB97X-D3(BJ) relaxations of a neutral species, with its vibrations, and its single points in four functionals and with spin–orbit coupling, and its ions at that structure, its Hartree–Fock orbitals and its dipole in small fields, in PySCF (13 atoms): 1,121 s on 8 vCPUs (AMD EPYC).", "ωB97X-D3(BJ) single points of a neutral and its cation, with the neutral's Hartree–Fock orbitals and G0W0 levels, in PySCF (13 atoms): 367 s on 8 vCPUs (AMD EPYC)."]}